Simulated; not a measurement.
{"formula": "LaRu2Ge2", "space_group": "I4/mmm", "property": "surface energy and work function", "of": {"face": "(0 0 1)", "terminations": ["La, with Ge at 1.39 Å beneath it as cut", "Ge, with 2 Ru at 1.14 Å beneath it as cut"]}, "method": {"name": "r²SCAN on a slab", "program": "dft", "known_error": "In our r²SCAN tests, work functions were 0.2 eV too low on average and up to 0.7 (37 faces of 16 crystals), and five elements' mean surface energies within 21% of measurement; compounds' are untested."}, "notes": ["The surface stress is rough: in our test on one face of a metal, it went from 0.8 to 1.9 N/m with the mesh and the thickness.", "The cut breaks 21.5 La–Ge (3.35 Å), 21.5 La–Ru (3.33 Å) and 5.4 Ge–Ge (2.79 Å) bonds per nm², for the two new faces together.", "The slab's two sides differ, so its energy and stress are their means, and any pair of numbers is in the order of the terminations.", "The slab is bare and stoichiometric. A learned potential (PET-OMat) chose its cut and starting positions, from which r²SCAN relaxed it, with its middle held. A reconstruction may have been missed, and no other thickness was tried."], "values": {"mean_surface_energy_J_per_m2": 1.28, "work_function_eV": [1.96, 4.96], "mean_tensile_surface_stress_averaged_over_directions_N_per_m": 0.3, "outer_atoms_move_out_from_slab_middle_A": [{"La": -0.36}, {"Ge": -0.11}]}, "structure": {"cell": {"a": 4.309, "c": 10.135}, "sites": [["La", "2a", 0, 0, 0], ["Ru", "4d", 0, 0.5, 0.25], ["Ge", "4e", 0, 0, 0.3625]], "relaxed_in": "r²SCAN", "starting_structure": "a calculated one from the Materials Project", "slab": {"atoms": 15, "thickness_A": 15.2, "surface_cell": {"a": 4.31, "b": 4.31, "gamma": 90.0}}}, "ground_state": {"method": "r²SCAN", "program": "dft", "energy_above_hull_meV_per_atom": 0, "magnetic_order": "none"}, "notes_on_the_results": {"notes": ["Another cut of this face gives 1.15 J/m²."]}, "run_times": {"this_property": ["The learned potential PET-OMat, first guess at the structure, which DFT may not use (5 atoms): 7 s on 4 vCPUs (AMD EPYC).", "The learned potential PET-OMat, screening and relaxations of candidate slabs, 3 runs (at most 112 atoms): from 34 s (1 face) to 1.9 min (12 faces) on 16 vCPUs (AMD EPYC), summing to 3.2 min.", "r²SCAN relaxation in a fixed cell (15 atoms, 81 k-points, cell with vacuum, 5 steps): 60 s on 4 vCPUs (Intel Xeon Platinum 8488C).", "r²SCAN relaxation in a fixed cell, 4 runs (cell with vacuum): from 30 s (30 atoms, 36 k-points, 5 steps) to 79 s (40 atoms, 36 k-points, 6 steps) on 16 vCPUs (AMD EPYC), summing to 3.5 min.", "r²SCAN single point, 6 runs: from 14 s (5 atoms, 13×13×13 k-mesh) to 74 s (30 atoms, 81 k-points, cell with vacuum) on 4 vCPUs, summing to 5.2 min.", "r²SCAN single point, 4 runs: from 21 s (20 atoms, 169 k-points, cell with vacuum) to 55 s (40 atoms, 65 k-points, cell with vacuum) on 16 vCPUs (AMD EPYC), summing to 2.5 min.", "Together these used 2.9 vCPU-hours.", "These runs were for 5 cuts of its faces together."]}}